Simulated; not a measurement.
{"formula": "Ca4RhO6", "space_group": "R-3c", "property": "electronic permittivity and Born charges", "method": {"name": "HSE06 perturbation theory, with the ions held, on the structure from r²SCAN, in its magnetic order and averaged over that order's domains", "program": "dft", "known_error": "In our tests of HSE06 on 15 magnetic insulators, beside four in which it gave no value or didn't finish, the electronic permittivity was typically 6% from the measured one, and no crystal's mean error was much over 10%, except in two compounds of Eu, whose values were 20 and 51% too high, but no tested crystal had a moment on a 4d or 5d metal."}, "notes": ["HSE06, or a U, can also open a gap in a crystal that is really a metal, and an insulator's response then doesn't apply to it.", "The indices and the reflectance, at normal incidence, hold well below the gap and above the vibrations, and the polarisability is by Clausius and Mossotti's relation. A single permittivity is a mean over directions, and the single index and the reflectance follow from the mean electronic permittivity. The principal indices are listed lowest first, and the birefringence is their spread.", "Tensors have x along a and y in the plane of a and b, and a Born tensor is that of the atom at its site's listed position, with a row for each direction of the field. An element's sites are numbered in the structure's order.", "The structure's stability wasn't tested in HSE06.", "The remaining notes are on the crystal's structure and ground state.", "Without a U, r²SCAN can turn an insulating oxide or halide with moments into a metal.", "r²SCAN can give a metal moments that are too large, or that the real one lacks, and can choose the wrong order."], "caution": "Some of these results are doubtful; see the notes after them.", "structure": {"cell": {"a": 9.282, "c": 11.134}, "sites": [["Ca", "6a", 0, 0, 0.25], ["Ca", "18e", 0.364, 0, 0.25], ["Rh", "6b", 0, 0, 0], ["O", "36f", 0.0315, 0.1911, 0.3961]], "relaxed_in": "r²SCAN", "starting_structure": "a calculated one from the Alexandria database"}, "values": {"electronic_permittivity": 4.54, "refractive_index": 2.13, "principal_refractive_indices": [2.129, 2.129, 2.135], "birefringence": 0.007, "reflectance_below_the_gap": 0.13, "electronic_polarisability_Å3_per_formula_unit": 17.9, "electronic_permittivity_tensor": [[4.53, 0, 0], [0, 4.53, 0], [0, 0, 4.56]], "born_charges_e": [{"site": "Ca1", "mean": 2.27, "tensor": [[1.54, 0, 0], [0, 1.54, 0], [0, 0, 3.72]]}, {"site": "Ca2", "mean": 2.57, "tensor": [[2.5, 0, 0], [0, 2.89, 0.51], [0, 0.39, 2.32]]}, {"site": "Rh", "mean": 3.47, "tensor": [[3.53, 0.04, 0], [-0.04, 3.53, 0], [0, 0, 3.36]]}, {"site": "O", "mean": -2.24, "tensor": [[-1.82, 0.48, -0.34], [0.31, -2.56, 0.79], [-0.34, 0.73, -2.34]]}]}, "ground_state": {"method": "r²SCAN", "program": "dft", "energy_above_hull_meV_per_atom": 15, "magnetic_order": "ferromagnetic", "kind_of_order_is_decided_in_this_method": false}, "notes_on_the_results": {"notes": ["The crystal has no gap in r²SCAN, and a separate run found one of 1.46 eV in HSE06.", "Where the gap without exact exchange is narrow or closed, as it is here, HSE06's electronic permittivity can be far off.", "The remaining notes are on the crystal's structure and ground state.", "The magnetic order is undecided, since the lowest states are too close to rank with confidence.", "A distortion to a lower symmetry strains the crystal by up to 0.9% and shifts atoms by up to 0.03 Å, which is averaged out in the structure that is given.", "The ground state leaves out spin–orbit coupling, which is strong on Rh, and can change or remove the moments, and with them the order and any gap."]}, "run_times": {"this_property": ["HSE06 single point (22 atoms, 32 k-points, spin-polarised): 79 s on 16 vCPUs (Intel Xeon).", "HSE06 DFPT permittivity and Born charges with their ground state (22 atoms, 32 k-points, further k-points of its own for the field's response, spin-polarised): 10 min on 32 vCPUs (Intel Xeon).", "Together these used 6.0 vCPU-hours."]}}